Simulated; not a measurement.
{"formula": "CaCu2O4", "space_group": "Pbcm", "property": "electric field gradients and quadrupole couplings", "method": {"name": "r²SCAN", "program": "dft", "known_error": "In our tests on 74 crystals, 83 quadrupole couplings of various elements lay typically 10% from the measured ones, and within 25% four times in five, though small ones can be far off."}, "notes": ["The gradients are for atoms at rest. Vzz is the tensor's principal value of largest size. A coupling is the size of eQVzz/h, for the isotope's tabulated quadrupole moment Q (Stone, IAEA, INDC(NDS)-0833, 2021). A site's number counts its element's sites in the structure's order.", "The remaining notes are on the crystal's structure and ground state.", "In our tests on oxides and fluorides of Cu or Ag that is beyond divalent, the gap in r²SCAN was typically 45 to 65% narrower than HSE06's, which may itself be too wide."], "caution": "Some of these results are doubtful; see the notes after them.", "structure": {"cell": {"a": 3.409, "b": 10.147, "c": 9.22}, "sites": [["Ca", "4d", 0.0969, 0.1551, 0.25], ["Cu", "8e", 0.368, 0.6123, 0.5688], ["O", "4c", 0.9297, 0.25, 0], ["O", "4d", 0.3972, 0.8133, 0.25], ["O", "8e", 0.3854, 0.542, 0.1121]], "relaxed_in": "r²SCAN", "starting_structure": "a calculated one from the Alexandria database"}, "values": {"sites": {"Ca": {"Vzz_1e21_V_per_m2": -2.6, "asymmetry": 0.18, "isotope": "43Ca", "quadrupole_coupling_size_MHz": 2.56, "highest_NQR_line_MHz": 0.547}, "Cu": {"Vzz_1e21_V_per_m2": -11.6, "asymmetry": 0.12, "Vzz_axis": "at 88° to its shortest bond (to O)", "isotope": "63Cu", "quadrupole_coupling_size_MHz": 62.0, "highest_NQR_line_MHz": 31.1}, "O1": {"Vzz_1e21_V_per_m2": -12.8, "asymmetry": 0.47, "isotope": "17O", "quadrupole_coupling_size_MHz": 7.93, "highest_NQR_line_MHz": 2.29}, "O2": {"Vzz_1e21_V_per_m2": 11.3, "asymmetry": 0.9, "isotope": "17O", "quadrupole_coupling_size_MHz": 7.0, "highest_NQR_line_MHz": 1.88}, "O3": {"Vzz_1e21_V_per_m2": -10.8, "asymmetry": 0.31, "isotope": "17O", "quadrupole_coupling_size_MHz": 6.7, "highest_NQR_line_MHz": 1.97}}}, "ground_state": {"method": "r²SCAN", "program": "dft", "energy_above_hull_meV_per_atom": 24, "magnetic_order": "none"}, "notes_on_the_results": {"notes": ["Among the atoms of Cu, Vzz lies along 4 different directions.", "By Löwdin's projections, Cu's d orbitals hold 9.14 electrons, and dxy + dx²−y² − (dxz + dyz)/2 − dz² is −0.68, with z along the axis of Vzz. These counts move charge from anions to cations, so they compare only between sites with like neighbours, and to about 0.03 electron. A positive imbalance makes Vzz more positive, but uneven p orbitals, which aren't counted, often outweigh it.", "Where the asymmetry is near 1, Vzz's sign and axis say little.", "The remaining notes are on the crystal's structure and ground state.", "The crystal lies 24 meV per atom above another structure of this formula, one from the Materials Project in space group I4_1/a."]}, "run_times": {"this_property": ["r²SCAN single point with electric field gradients (28 atoms, 126 k-points): 14 s on 16 vCPUs (AMD EPYC).", "r²SCAN single point (28 atoms, 126 k-points): 18 s on 16 vCPUs (AMD EPYC).", "Together these used 8.5 vCPU-minutes."]}}